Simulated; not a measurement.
{"material": "amorphous Sn₅₅Ga₂₅Si₂₀ oxide", "family": "amorphous oxide semiconductors", "design": {"base": "Sn", "second": "Si", "second_percent": 20, "third": "Ga", "third_percent": 25, "fourth": null, "fourth_percent": 0}, "nominal_atomic_percent": {"Ga": 8.7, "O": 65.22, "Si": 6.96, "Sn": 19.13}, "method": "One cell of this glass, which learned potentials quenched from the melt and DFT then relaxed. One cell's values scatter about the glass's. Springs kept the hot anions from pairing. So fast a quench leaves more disorder than a real glass has, and the composition may really crystallise or unmix. VASP then calculated the cells in r²SCAN+rVV10 at one k-point, without spin. A cell counts as relaxed if no force is over 0.15 eV/Å. A learned potential proposes how the ions follow a strain or a field, and directions in which it slides are pinned. That can leave one cell's modulus a fifth too high. The moduli are Voigt's averages, an upper bound. Neighbours are counted within 1.32 times the cation's usual distance to its three nearest anions, and their means are over the cations. The mean bond length averages each kind of bond's median. The formation energy is from the elements' crystals and molecules, whose runs had their own cutoff and k-meshes, with no correction. The electrons' responses are plain r²SCAN's. ε∞ is from our DFT code, by perturbation theory on a 3×3×3 mesh, with the cells as VASP had relaxed them. The ions' part of κ is VASP's, with Born charges from a finite field at one k-point. The spectrum is VASP's, of independent electrons on a 3×3×3 mesh, with the empty bands raised by HSE06's shift. Tauc's line is fitted where α is 30,000 to 200,000 per cm, and no gap is given where it ends well below the cells' lowest transitions. The index is at 633 nm, from our DFT code's ε∞, with that spectrum's dispersion.", "check_against_measurements": {"summary": "Against measurements on dense films and bulk glasses of oxides and oxynitrides, this method's mean error, and its root-mean-square error in a change, were: density 1% low and 5% (45 cases); Young's modulus 18% low and 21% (29 cases); index 1% high and 3% (34 cases); dielectric constant κ 3% low and 37% (76 cases); Tauc gap 13% low and 23% (31 cases, and 1 with no value). Over amorphous materials of all sorts, they were 1% high and 2% for 50 bond lengths, and 1% high and 13% for 53 coordination numbers. No formation energy or thermal conductivity was compared. Those cases had ε∞ from VASP's finite field at one k-point, so the index and κ with our DFT code's ε∞ haven't been compared with measurements.", "properties": {"density": {"bar": "met", "least_change_taken_as_resolved": "12%"}, "Young's modulus": {"bar": "missed, with an error in a change of 21% (23% among films), against a bar of 11% and 64% for predicting no change", "least_change_taken_as_resolved": "26%"}, "refractive index": {"bar": "missed, with an error in a change of 4.1% among films, against a bar of 3.5% and 19% for predicting no change", "least_change_taken_as_resolved": "7%"}, "dielectric constant κ": {"bar": "missed, with an error in a change of 37% (45% among films), against a bar of 15% and 90% for predicting no change", "least_change_taken_as_resolved": "57%"}, "mean bond length": {"bar": "missed, with an error in a change of 2.7% among films, against a bar of 2% and 22% for predicting no change", "least_change_taken_as_resolved": "4%"}, "mean coordination number": {"bar": "missed, with an error in a change of 13% (15% among films), against a bar of 10% and 69% for predicting no change", "least_change_taken_as_resolved": "17%"}}}, "atoms_in_the_cell": {"Ga": 8, "O": 64, "Si": 7, "Sn": 19}, "density_g_per_cm3": 5.431, "youngs_modulus_gpa": 106.87, "mean_coordination": 4.971, "mean_bond_length_angstrom": 1.951, "formation_energy_ev_per_atom": -2.01, "static_dielectric_constant": 11.359, "refractive_index": 1.96, "bulk_modulus_gpa": 86.026, "shear_modulus_gpa": 41.328, "electronic_dielectric_constant": 3.7, "hse06_gap_between_levels_at_gamma_ev": 2.592, "failures": [], "structure_from_the_learned_potential": {"cubic_cell_side_angstrom": 10.721, "positions_angstrom": {"Ga": [[4.599, 1.304, 0.131], [1.192, 4.09, 7.27], [2.029, 1.378, 5.766], [8.98, 2.947, 8.286], [5.742, 3.409, 7.548], [7.166, 6.099, 8.116], [5.094, 6.198, 5.65], [5.458, 4.754, 2.964]], "O": [[7.382, 1.071, 5.976], [3.241, 5.98, 5.253], [8.962, 9.503, 5.856], [3.803, 6.073, 9.82], [8.916, 0.79, 9.756], [8.786, 2.027, 3.817], [0.348, 1.642, 4.991], [8.888, 3.452, 10.125], [1.756, 0.677, 7.373], [5.849, 6.095, 4.041], [2.717, 8.175, 2.929], [5.109, 2.407, 6.207], [1.753, 7.962, 0.654], [9.852, 1.38, 7.379], [6.001, 7.546, 8.872], [6.968, 10.015, 0.315], [9.767, 10.604, 3.613], [6.772, 5.238, 9.691], [7.138, 3.756, 2.651], [5.108, 10.47, 6.153], [8.692, 4.807, 7.76], [3.981, 3.697, 3.483], [8.83, 5.541, 0.842], [10.599, 9.646, 8.118], [0.911, 7.334, 6.521], [8.705, 7.915, 9.563], [0.673, 0.911, 9.693], [2.28, 3.915, 10.086], [1.162, 5.958, 3.618], [0.316, 6.541, 9.164], [9.95, 7.845, 1.946], [3.041, 8.98, 5.516], [7.787, 9.231, 2.652], [8.208, 7.133, 6.912], [10.16, 1.933, 1.156], [5.269, 8.005, 6.249], [4.603, 0.141, 1.619], [3.218, 8.678, 8.515], [4.474, 3.543, 8.846], [9.162, 6.691, 4.232], [3.203, 5.793, 1.808], [6.316, 2.153, 0.169], [5.561, 4.906, 1.126], [0.29, 4.694, 5.798], [3.559, 2.397, 1.198], [7.171, 2.417, 8.269], [2.513, 5.273, 7.888], [3.087, 0.748, 4.505], [1.54, 0.37, 2.203], [2.366, 3.207, 6.096], [1.562, 3.129, 2.964], [4.413, 7.993, 0.964], [9.732, 4.149, 3.191], [6.844, 7.524, 1.134], [0.488, 8.683, 3.987], [7.08, 9.943, 8.11], [5.746, 1.256, 3.916], [5.219, 9.098, 3.798], [7.991, 4.201, 5.186], [10.149, 9.99, 0.727], [0.098, 3.594, 8.602], [0.619, 5.034, 1.029], [5.874, 5.227, 7.022], [4.968, 0.3, 9.303]], "Si": [[5.86, 1.17, 5.528], [10.173, 0.775, 0.043], [2.995, 7.379, 1.536], [8.345, 3.568, 3.754], [4.596, 9.173, 5.238], [3.384, 4.657, 9.174], [0.377, 0.472, 8.144]], "Sn": [[9.17, 8.706, 3.987], [9.225, 5.587, 5.949], [3.987, 1.562, 3.031], [5.56, 6.594, 10.631], [10.239, 4.99, 10.063], [2.176, 4.406, 4.479], [5.116, 9.179, 8.105], [6.988, 0.744, 9.515], [1.864, 7.295, 8.253], [0.086, 1.571, 2.979], [1.911, 7.549, 4.785], [8.496, 8.65, 0.663], [2.361, 4.052, 1.311], [8.803, 8.856, 7.82], [0.961, 9.222, 2.041], [10.14, 5.892, 2.454], [9.218, 0.798, 5.414], [7.305, 3.993, 0.522], [5.852, 9.252, 1.944]]}}, "structure_relaxed_by_dft": {"cubic_cell_side_angstrom": 10.724, "positions_angstrom": {"Ga": [[4.597, 1.323, 0.115], [1.196, 4.08, 7.278], [2.06, 1.367, 5.773], [8.991, 2.933, 8.301], [5.749, 3.416, 7.555], [7.179, 6.105, 8.128], [5.086, 6.211, 5.661], [5.457, 4.753, 2.977]], "O": [[7.397, 1.08, 5.971], [3.234, 5.987, 5.254], [8.971, 9.513, 5.86], [3.807, 6.064, 9.834], [8.922, 0.799, 9.749], [8.798, 2.035, 3.837], [0.369, 1.619, 4.994], [8.888, 3.446, 10.147], [1.784, 0.671, 7.387], [5.857, 6.105, 4.049], [2.699, 8.182, 2.933], [5.112, 2.413, 6.206], [1.76, 7.982, 0.645], [9.874, 1.367, 7.374], [5.997, 7.552, 8.885], [6.978, 10.022, 0.312], [9.756, 10.613, 3.593], [6.771, 5.235, 9.701], [7.134, 3.748, 2.658], [5.119, 10.482, 6.144], [8.697, 4.807, 7.771], [3.977, 3.693, 3.498], [8.824, 5.556, 0.845], [10.629, 9.63, 8.117], [0.892, 7.326, 6.524], [8.715, 7.92, 9.562], [0.676, 0.904, 9.697], [2.267, 3.919, 10.091], [1.15, 5.961, 3.625], [0.303, 6.546, 9.167], [9.952, 7.847, 1.941], [3.026, 8.993, 5.52], [7.774, 9.228, 2.665], [8.221, 7.143, 6.914], [10.175, 1.932, 1.157], [5.265, 8.024, 6.253], [4.618, 0.149, 1.609], [3.232, 8.666, 8.517], [4.466, 3.526, 8.853], [9.167, 6.699, 4.239], [3.205, 5.801, 1.819], [6.321, 2.157, 0.164], [5.553, 4.908, 1.131], [0.283, 4.68, 5.805], [3.563, 2.412, 1.195], [7.175, 2.411, 8.273], [2.514, 5.279, 7.892], [3.106, 0.728, 4.496], [1.547, 0.366, 2.208], [2.371, 3.203, 6.094], [1.552, 3.137, 2.96], [4.418, 8.001, 0.974], [9.726, 4.15, 3.18], [6.852, 7.522, 1.135], [0.476, 8.69, 3.994], [7.094, 9.944, 8.112], [5.756, 1.268, 3.906], [5.197, 9.098, 3.786], [7.99, 4.217, 5.192], [10.146, 9.992, 0.722], [0.1, 3.58, 8.617], [0.614, 5.04, 1.029], [5.876, 5.237, 7.032], [4.967, 0.296, 9.294]], "Si": [[5.87, 1.178, 5.522], [10.177, 0.775, 0.039], [2.995, 7.391, 1.539], [8.342, 3.57, 3.762], [4.584, 9.191, 5.233], [3.381, 4.653, 9.178], [0.396, 0.461, 8.146]], "Sn": [[9.168, 8.714, 3.989], [9.235, 5.595, 5.957], [3.994, 1.558, 3.02], [5.559, 6.595, 10.641], [10.233, 4.99, 10.067], [2.17, 4.407, 4.484], [5.126, 9.183, 8.099], [6.99, 0.741, 9.516], [1.852, 7.305, 8.256], [0.093, 1.575, 2.982], [1.901, 7.555, 4.79], [8.497, 8.645, 0.661], [2.361, 4.066, 1.31], [8.818, 8.862, 7.82], [0.952, 9.224, 2.043], [10.137, 5.897, 2.457], [9.234, 0.798, 5.413], [7.304, 3.999, 0.531], [5.854, 9.261, 1.939]]}}, "run_times": ["r²SCAN response to a field in our DFT code, 4 runs (98 to 103 atoms): 27 to 31 s each on one H100."]}